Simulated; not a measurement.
{"formula": "C14H14BrNO2", "space_group": "Cc", "property": "orbital make-up of the electronic states", "method": {"name": "r²SCAN+rVV10, with Löwdin's projections of the states", "program": "our DFT code", "known_error": "In our tests on 61 crystals, our DFT code and VASP agreed within 0.05 eV on a centre and 1 point on a share nine times in ten, but another choice of orbitals often changes a share by 10 to 60% of itself, and typically moves a centre by 0.1 eV, or by 0.3 for an early metal's d and 0.7 for a metal's p."}, "notes": ["Our DFT code projects the states on free atoms' orbitals, made orthogonal by Löwdin's method, and our own script averages over energy, so counts and shares are approximate.", "A shell's centre is the mean energy of the middle 80% of its filled states, over all its element's atoms, and its marks are the means around their 10% and 90% points. Its count includes its share of the bonds, so a formally empty shell has one too.", "Energies are from the valence-band top, and states are counted down to −12 eV. A shell may have gaps between its marks, so its centre is a mean and needn't be a level. Weight in a distant band can pull a mark far out, and the centre too.", "The shares of the highest filled and the lowest empty state are means over any states that are degenerate with them. Those within 0.3 eV can differ, since a flatter band nearby can outweigh that state.", "The rest of the states lies in shells that aren't named, such as most elements' outer s, or in no orbital, as between the atoms.", "These states are calculated without spin–orbit coupling, which would split Br 4p.", "The remaining notes are on the crystal's structure and ground state.", "In a crystal of molecules, the gap in r²SCAN+rVV10 was typically 35 to 45% narrower than by G₀W₀ in our tests."], "caution": "Some of these results are doubtful; see the notes after them.", "values": {"filled_shells": {"C 2p": {"electrons_per_atom": 2.8, "centre_eV": -4.28, "lower_mark_eV": -8.7, "upper_mark_eV": -0.8}, "H 1s": {"electrons_per_atom": 0.7, "centre_eV": -5.01, "lower_mark_eV": -9.5, "upper_mark_eV": -2.0}, "O 2p": {"electrons_per_atom": 4.6, "centre_eV": -2.85, "lower_mark_eV": -6.0, "upper_mark_eV": -0.1}, "N 2p": {"electrons_per_atom": 3.4, "centre_eV": -5.31, "lower_mark_eV": -10.5, "upper_mark_eV": -0.5}, "Br 4p": {"electrons_per_atom": 5.1, "centre_eV": -1.27, "lower_mark_eV": -4.3, "upper_mark_eV": -0.4}}, "shares_within_0.3_eV_of_the_valence_band_top_percent": {"C 2p": 47, "O 2p": 39, "N 2p": 6, "Br 4p": 4, "H 1s": 2, "the rest": 2}, "shares_within_0.3_eV_of_the_conduction_band_bottom_percent": {"C 2p": 70, "O 2p": 18, "H 1s": 4, "Br 4p": 1, "the rest": 7}, "shares_of_the_highest_filled_state_percent": {"C 2p": 50, "O 2p": 39, "N 2p": 6, "H 1s": 2, "the rest": 2}, "shares_of_the_lowest_empty_state_percent": {"C 2p": 62, "O 2p": 27, "H 1s": 5, "Br 4p": 1, "the rest": 6}}, "structure": {"cell": {"a": 6.193, "b": 17.502, "c": 11.996, "beta": 104.3}, "sites": [["C", "4a", 0, 0.0039, 0], ["C", "4a", 0.0253, 0.1966, 0.9966], ["C", "4a", 0.0848, 0.1343, 0.0854], ["C", "4a", 0.1196, 0.2707, 0.8453], ["C", "4a", 0.1447, 0.371, 0.2233], ["C", "4a", 0.1621, 0.2099, 0.9222], ["C", "4a", 0.1848, 0.4743, 0.0752], ["C", "4a", 0.2569, 0.4446, 0.6001], ["C", "4a", 0.2998, 0.4193, 0.1756], ["C", "4a", 0.3006, 0.1945, 0.4158], ["C", "4a", 0.334, 0.4415, 0.0015], ["C", "4a", 0.3416, 0.256, 0.4917], ["C", "4a", 0.4188, 0.3783, 0.0928], ["C", "4a", 0.4412, 0.1806, 0.3435], ["H", "4a", 0.0236, 0.3412, 0.1561], ["H", "4a", 0.0049, 0.4682, 0.0453], ["H", "4a", 0.0988, 0.1282, 0.6236], ["H", "4a", 0.0651, 0.1551, 0.168], ["H", "4a", 0.1622, 0.1561, 0.4144], ["H", "4a", 0.2278, 0.2819, 0.7884], ["H", "4a", 0.2316, 0.3308, 0.2883], ["H", "4a", 0.2571, 0.1163, 0.0944], ["H", "4a", 0.2585, 0.4224, 0.9142], ["H", "4a", 0.2339, 0.2669, 0.549], ["H", "4a", 0.3038, 0.1728, 0.926], ["H", "4a", 0.3437, 0.3232, 0.0634], ["H", "4a", 0.417, 0.4492, 0.2451], ["H", "4a", 0.4156, 0.1314, 0.2872], ["O", "4a", 0.1565, -0.0023, 0.4557], ["O", "4a", 0.1796, 0.396, 0.6513], ["N", "4a", 0.4473, 0.4339, 0.56], ["Br", "4a", 0.4667, 0.0641, 0.8013]], "relaxed_in": "r²SCAN+rVV10", "starting_structure": "a measured one from the Crystallography Open Database"}, "ground_state": {"method": "r²SCAN+rVV10", "program": "our DFT code", "energy_above_hull_meV_per_atom": 218, "magnetic_order": "none"}, "notes_on_the_results": {"notes": ["What a shell has below the lowest energy that is counted, as in the 2s bands of N, O and F, is left out, so its count can be short. That limit may run through a band here, so the marks and centres of N 2p may depend on it.", "The remaining notes are on the crystal's structure and ground state.", "Its volume ends 7% smaller than in the measured structure from which it began. The calculation leaves out thermal and zero-point expansion."]}, "run_times": {"this_property": ["Our DFT code, r²SCAN+rVV10 single point with density of states (64 atoms, 75 k-points, 500-point k-mesh for the density of states): 3.1 min on 16 vCPUs (AMD EPYC)."]}}